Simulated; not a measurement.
{"formula": "Y4FeZn", "space_group": "C2/c", "property": "Bader charges", "method": {"name": "r²SCAN, with Bader's analysis of the density", "program": "our DFT code", "known_error": "In our tests on over 100 crystals, our DFT code's and VASP's mean charges of an element differed by 0.01 e in the median, and by about 0.3 e at most, in perchlorates, where our DFT code's match a calculation with all the electrons."}, "notes": ["Sites are numbered by element in the order of the structure's list, and are given only where an element's atoms differ by 0.05 e or more.", "A Bader charge is not an oxidation state: in a salt it's usually smaller, and in an alloy it also counts how the atoms share the space.", "Our own script averages the atoms' charges, and gives any maximum of the density on a bond between two like atoms of a non-metal or metalloid to those atoms.", "Electrons between the atoms, as in an electride, count as an atom's unless the density has a maximum there.", "The remaining notes are on the crystal's structure and ground state.", "r²SCAN puts the magnetic metals Cr, Fe and Co too low in energy beside many of their compounds, so one that has been made can seem unstable, most of all where that element is among its competing phases.", "r²SCAN can give a metal moments that are too large, or that the real one lacks, and can choose the wrong order."], "caution": "The crystal's structure or ground state is in some doubt; see the notes after the results.", "structure": {"cell": {"a": 8.376, "b": 12.513, "c": 6.21, "beta": 105.4}, "sites": [["Y", "8f", 0.1024, 0.1745, 0.0392], ["Y", "8f", 0.2078, 0.4213, 0.4108], ["Fe", "4e", 0, 0.0018, 0.25], ["Zn", "4e", 0, 0.628, 0.25]], "relaxed_in": "r²SCAN", "starting_structure": "a calculated one from the Alexandria database"}, "values": {"mean_charges_e": {"Y": 1.07, "Fe": -2.22, "Zn": -2.07}, "charges_of_unlike_sites_e": {"Y1": 0.96, "Y2": 1.19}, "mean_basin_volumes_Å3": {"Y": 22.4, "Fe": 29.6, "Zn": 37.8}}, "ground_state": {"method": "r²SCAN", "program": "our DFT code", "energy_above_hull_meV_per_atom": 109, "magnetic_order": "antiferromagnetic"}, "notes_on_the_results": {"notes": ["The remaining notes are on the crystal's structure and ground state.", "In its magnetic order, a distortion shifts atoms by up to 0.02 Å, which is averaged out in the structure that is given."]}, "run_times": {"this_property": ["Our DFT code, r²SCAN single point with Bader charges (24 atoms, 144 k-points, spin-polarised): 3.4 min on 16 vCPUs (AMD EPYC)."]}}